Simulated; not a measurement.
{"formula": "MnFeNb4O12", "space_group": "P2_1", "property": "relaxed structure and formation energy", "method": {"name": "r²SCAN+U (U = 1.7 eV on Mn and 2.5 eV on Fe)", "program": "dft", "known_error": "On oxides and halides with a U in our tests, it missed measured formation enthalpies by 0.03 eV per atom and volumes by 1% on average. Its competing phases and elements may have used any of our builds. Put on one zero, their energies agreed within 0.13 meV per atom in nine of ten, but about one magnetic run in fifty ended in another state."}, "notes": ["A learned potential took the relaxation's first steps, and DFT finished it. No distortion of lower symmetry was looked for, except any that an order of spins or orbitals brings, so the crystal may be unstable against one.", "The hull is built from a list of measured and predicted phases of these elements, in the same method. Most of those were relaxed by a learned potential and then loosely by DFT, which in a few left the potential's cell as it was.", "The energies of the metals with a U, and of O₂, F₂ and Cl₂, each have a shift that is fitted to measured formation enthalpies.", "A label such as Nb1 counts that element's sites, in the structure's order.", "The formation energy is relative to Mn's fitted energy, Fe's fitted energy, bcc Nb and O₂'s fitted energy.", "Our list of phases has no other structure of this formula, so none was compared.", "The relaxed crystal is itself among the listed phases, one from the Materials Project.", "In our tests on oxides, the gap in r²SCAN with a U missed measured ones by 0.5 eV on average, and was about as often too wide as too narrow.", "r²SCAN+U can choose the wrong magnetic order, or give one to a crystal that really has none.", "With a U, an order of the d orbitals can distort a crystal far more than it really does."], "caution": "Some of these results are doubtful; see the notes after them.", "values": {"formation_energy_eV_per_atom": -2.789, "energy_above_hull_meV_per_atom": 1, "band_gap_eV": 2.1, "density_g_per_cm3": 5.32, "volume_Å3_per_atom": 11.68, "magnetic_order": "antiferromagnetic", "kind_of_order_is_decided_in_this_method": true, "net_moment_μB_per_formula_unit": 0.0, "dimensions_of_bonding": 3, "is_polar": false, "nearest_neighbours_Å": {"Nb–O": 1.8, "Fe–O": 2.09, "Mn–O": 2.13}, "neighbours": {"Mn": "6 O at 2.13 to 2.21 Å [MnO₆ octahedron, angles 80 to 105°]", "Fe": "6 O at 2.09 to 2.17 Å [FeO₆ octahedron, angles 81 to 103°]", "Nb1": "6 O (5 at 1.81 to 2.07 and 1 at 2.32 Å) [NbO₆ octahedron, uneven bonds, angles 75 to 105°]", "Nb2, Nb3 and Nb4": "6 O at 1.80 to 2.32 Å [NbO₆ octahedron, uneven bonds, angles 75 to 106°]", "O1 and O12": "2 Nb at 1.91 to 2.08 Å and 1 Mn at 2.13 to 2.14 Å", "O2 and O11": "2 Nb at 1.92 to 2.09 Å and 1 Fe at 2.09 to 2.17 Å", "O3 and O4": "3 Nb (2 at 1.95 to 2.07 and 1 at 2.31 to 2.32 Å, the nearest two 132 to 133° apart)", "O5, O6, O7 and O8": "1 Nb at 1.80 to 1.81 Å, 1 Fe at 2.12 to 2.17 Å and 1 Mn at 2.15 to 2.21 Å", "O9 and O10": "3 Nb at 1.95 to 2.32 Å"}, "shortest_distances_of_other_pairs_Å": {"Mn–Fe": 3.21, "Nb–Nb": 3.28, "Mn–Nb": 3.52, "Fe–Nb": 3.52}, "lowest_mixture_of_other_formulas": [{"formula": "FeNb2O6", "space_group": "Pbcn", "share_of_atoms": 0.5, "formation_energy_eV_per_atom": -2.718, "structure_is_from": "the Materials Project"}, {"formula": "MnNb2O6", "space_group": "Pbcn", "share_of_atoms": 0.5, "formation_energy_eV_per_atom": -2.861, "structure_is_from": "the Materials Project"}], "energy_above_that_mixture_meV_per_atom": 1}, "structure": {"cell": {"a": 5.064, "b": 14.393, "c": 5.772, "beta": 90.2}, "sites": [["Mn", "2a", 0.2483, 0, 0.4212], ["Fe", "2a", 0.2525, 0.5008, 0.921], ["Nb", "2a", 0.2476, 0.3386, 0.4357], ["Nb", "2a", 0.249, 0.1616, 0.9341], ["Nb", "2a", 0.2514, 0.8384, 0.9289], ["Nb", "2a", 0.2526, 0.6614, 0.4294], ["O", "2a", 0.0684, 0.0983, 0.6502], ["O", "2a", 0.0689, 0.402, 0.1545], ["O", "2a", 0.079, 0.7447, 0.12], ["O", "2a", 0.0797, 0.7556, 0.6191], ["O", "2a", 0.095, 0.081, 0.1303], ["O", "2a", 0.1035, 0.419, 0.6416], ["O", "2a", 0.4021, 0.5815, 0.6315], ["O", "2a", 0.4048, 0.918, 0.1291], ["O", "2a", 0.4198, 0.2437, 0.6271], ["O", "2a", 0.4205, 0.2548, 0.1272], ["O", "2a", 0.4284, 0.5968, 0.1446], ["O", "2a", 0.4317, 0.9009, 0.6448]], "relaxed_in": "r²SCAN+U (U = 1.7 eV on Mn and 2.5 eV on Fe)", "before_relaxation": {"source": "a calculated one from the Materials Project", "space_group": "P2_12_12", "cell": {"a": 5.136, "b": 14.557, "c": 5.878}, "sites": [["Mn", "2a", 0, 0, 0.0779], ["Fe", "2b", 0, 0.5, 0.579], ["Nb", "4c", 0.0052, 0.162, 0.5697], ["Nb", "4c", 0.0066, 0.3378, 0.0693], ["O", "4c", 0.1524, 0.4198, 0.8675], ["O", "4c", 0.1562, 0.0812, 0.3704], ["O", "4c", 0.1655, 0.7454, 0.3768], ["O", "4c", 0.1652, 0.7554, 0.8767], ["O", "4c", 0.1834, 0.4024, 0.3519], ["O", "4c", 0.1853, 0.0993, 0.8528]]}}, "notes_on_the_results": {"notes": ["The crystal's structure is within 0.1 Å of space group P2_12_12.", "The crystal's relaxation began in space group P2_12_12 with 36 atoms in the primitive cell, and didn't keep that symmetry.", "Through its 6 O, Mn shares edges with 2 Fe, and corners with 8 Nb. Through its 6 O, Fe shares edges with 2 Mn, and corners with 8 Nb. Through its 6 O, each Nb shares edges with 2 Nb, and corners with 2 Mn, 2 Fe and 4 Nb (Nb–O–Nb 128 to 133°).", "Occupations of the d shells' natural orbitals, out of 1 for each spin, with U = 2.5 eV on Fe and 1.7 eV on Mn: Mn, majority 1.00, 0.99 × 2, 0.97 × 2 and minority 0.09 × 2, 0.03 × 3; Fe, majority 1.00 × 2, 0.99, 0.98 × 2 and minority 0.98, 0.11, 0.08, 0.03 × 2.", "The electrons with a U may settle in several states, and this is the lowest that a search found in this cell. The orbitals with a U have less symmetry than the starting structure, and the atoms were free to follow.", "Whether the band gap is direct is left open, since the calculated cell, of 72 atoms, is nearly 6 copies of a smaller one, whose bands it folds together."]}, "run_times": {"relaxation_and_ground_state": ["The learned potential PET-OMat, first guess at the structure, which DFT may not use (36 atoms): 10 s on 4 vCPUs (Intel Xeon).", "r²SCAN+U single point, 4 runs (36 atoms, spin-polarised): from 45 s to 2.9 min (both of those: 24 k-points) on 4 vCPUs, summing to 8.6 min.", "r²SCAN+U single point, 2 runs (36 atoms, spin-polarised): 27 s (24 k-points) and 66 s (100 k-points) on 16 vCPUs (AMD EPYC).", "r²SCAN+U search for the lowest filling of the orbitals, 2 runs (36 atoms, 9 k-points, spin-polarised, light settings): 8.3 to 18 min each on 4 vCPUs.", "r²SCAN+U search for the lowest filling of the orbitals (72 atoms, 4 k-points, spin-polarised, light settings): 5.5 min on 16 vCPUs (AMD EPYC).", "r²SCAN+U relaxation (36 atoms, 24 k-points, spin-polarised, 6 steps): 1.7 min on 4 vCPUs (Intel Xeon 6975P-C).", "r²SCAN+U single point, 3 runs (36 atoms, 24 k-points, spin-polarised, light settings): 55 to 57 s each on 4 vCPUs (AMD EPYC), summing to 2.8 min.", "r²SCAN+U single point, 26 runs (spin-polarised): from 17 s (36 atoms, 24 k-points, light settings) to 2.9 min (72 atoms, 18 k-points, light settings) on 16 vCPUs, summing to 24 min.", "r²SCAN+U relaxation, 5 runs (spin-polarised): from 2.4 min (36 atoms, 24 k-points, 7 steps) to 13 min (72 atoms, 48 k-points, 5 steps) on 16 vCPUs (AMD EPYC), summing to 39 min.", "r²SCAN+U single point with band energies, 2 runs (72 atoms, 48 k-points, spin-polarised): 1.7 min (bands at 5 k-points) and 4.0 min (bands at 48 k-points) on 16 vCPUs (AMD EPYC).", "Together these used 23 vCPU-hours."]}}